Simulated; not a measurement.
{"formula": "NaHP2O6", "space_group": "C2/c", "property": "refractive index and optical absorption", "method": {"name": "r²SCAN by independent particles, moved to HSE06's gap, without excitons, local fields, phonons or spin–orbit coupling", "program": "dft", "known_error": "In our tests on 54 crystals with direct gaps over 1.2 eV, it missed the refractive index measured below the gap by 3% on average, while Abbe numbers were about a quarter too high, and absorption near the edge was often only half the measured."}, "notes": ["The onsets share the error of HSE06's gap. In our tests on 19 crystals other than halides to which it gave over 6 eV, HSE06 missed the measured gap, mostly an edge of absorption, by 0.65 eV on average, and was usually too narrow.", "The remaining notes are on the crystal's structure and ground state.", "The gap in r²SCAN is typically 20 to 30% too narrow, by our tests."], "values": {"refractive_index_at_long_wavelengths": 1.48, "electronic_permittivity": 2.2, "refractive_index_at_589_nm": 1.49, "refractive_index_at_589_nm_by_polarisation": {"along b": 1.47, "perpendicular to the ab plane": 1.47, "along a": 1.53}, "birefringence_at_long_wavelengths": 0.057, "birefringence_at_589_nm": 0.059, "abbe_number": 81, "onset_of_direct_absorption_at_1_per_μm_eV": 7.92, "onset_above_band_gap_eV": 0.56, "onset_of_direct_absorption_at_10_per_μm_eV": 9.27, "direct_absorption_at_589_nm_per_μm": 0, "efficiency_of_an_ideal_solar_cell_0.5_μm_thick_by_direct_absorption_percent": 0.0}, "structure": {"cell": {"a": 11.054, "b": 11.149, "c": 4.649, "beta": 109.53}, "sites": [["Na", "4e", 0, 0.1804, 0.25], ["H", "4e", 0, 0.6691, 0.25], ["P", "8f", 0.1841, 0.419, 0.6624], ["O", "8f", 0.0847, 0.323, 0.6449], ["O", "8f", 0.1459, 0.4649, 0.3167], ["O", "8f", 0.1798, 0.1122, 0.2043]], "relaxed_in": "r²SCAN", "starting_structure": "a calculated one from the Alexandria database"}, "ground_state": {"method": "r²SCAN", "program": "dft", "energy_above_hull_meV_per_atom": 35, "magnetic_order": "none"}, "notes_on_the_results": {"notes": ["Every transition is moved up by 1.12 eV, which makes the least direct gap 7.37 eV, as in HSE06. That is also its band gap, to within 0.02 eV.", "The transition across r²SCAN's least direct gap, at Γ, is forbidden or nearly so: its Kane energy 2|p|²/m is under 0.01 eV. The first transition at that point whose mean Kane energy is 1 eV or more lies 1.39 eV higher.", "Direct absorption that is under 1 per μm, but can still matter in a thick piece, begins at the least direct gap of 7.37 eV.", "Some polarisation reaches 1 per μm at 7.72 eV, and at 8.17 eV all of them do, a spread of 0.45 eV. The first polarisation lies at 18° from a and the last at 45° from a, 63° apart.", "Up to 14 eV, the mean ε₂, smoothed by 0.1 eV, has peaks of 2.6 at 11.8 eV and 2.2 at 13.7 eV."]}, "run_times": {"this_property": ["HSE06 single point with band energies (20 atoms, 24 k-points, bands at 4 k-points): 20 s on 16 vCPUs (Intel Xeon).", "r²SCAN single point with independent-particle optics (20 atoms, 81 k-points, 119 bands, k·p interpolation between the k-points): 37 s on 4 vCPUs (AMD EPYC).", "r²SCAN single point with independent-particle optics (20 atoms, 81 k-points, 1 k-point for the optics, 41 empty bands): 15 s on 4 vCPUs (AMD EPYC).", "Together these used 8.8 vCPU-minutes."]}}